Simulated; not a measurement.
{"formula": "MgSe", "space_group": "R-3m", "property": "refractive index and optical absorption", "method": {"name": "r²SCAN+rVV10 by independent particles, moved to HSE06's gap, without excitons, local fields, phonons or spin–orbit coupling", "program": "dft", "known_error": "In our tests on 54 crystals with direct gaps over 1.2 eV, it missed the refractive index measured below the gap by 3% on average, while Abbe numbers were about a quarter too high, and absorption near the edge was often only half the measured."}, "notes": ["Local fields would lower the index and the absorption most for light polarised perpendicular to its layers. In our tests on four layered semiconductors, that index less the one within the layers was 0.2 to 0.6 too high, so a large birefringence may be half the real one, and a small one many times too small or of the wrong sign.", "The onsets share the error of HSE06's gap. In our tests on 150 semiconductors to which it gave 1 to 4 eV, HSE06 missed the measured gap by 0.3 eV on average, and was up to about 1 eV too narrow in ionic ones.", "The remaining notes are on the crystal's structure and ground state.", "The gap in r²SCAN+rVV10 is typically 20 to 30% too narrow, by our tests."], "values": {"refractive_index_at_long_wavelengths": 1.99, "electronic_permittivity": 3.98, "refractive_index_at_589_nm": 2.07, "refractive_index_at_589_nm_by_polarisation": {"across c": 2.08, "along c": 2.04}, "birefringence_at_long_wavelengths": 0.046, "birefringence_at_589_nm": 0.047, "abbe_number": 19, "onset_of_direct_absorption_at_1_per_μm_eV": 3.54, "onset_above_band_gap_eV": 0.2, "onset_of_direct_absorption_at_10_per_μm_eV": 4.62, "direct_absorption_at_589_nm_per_μm": 0, "efficiency_of_an_ideal_solar_cell_0.5_μm_thick_by_direct_absorption_percent": 1.0}, "measured": ["Measured on MgSe (rock-salt, Fm-3m): electronic permittivity 5.95.", "Measured on MgSe (phase not stated): refractive index 2.44 (at 589 nm).", "Measured on MgSe (rock salt, Fm-3m): refractive index 2.44 (at 589 nm).", "Measured on MgSe (halite type, Fm-3m): refractive index 2.48 (at 589 nm).", "Measured on MgSe (phase not stated): refractive index 2.42 (at 589 nm)."], "structure": {"cell": {"a": 4.323, "c": 21.577}, "sites": [["Mg", "6c", 0, 0, 0.2168], ["Se", "6c", 0, 0, 0.0923]], "relaxed_in": "r²SCAN+rVV10", "starting_structure": "a calculated one from the Alexandria database"}, "ground_state": {"method": "r²SCAN+rVV10", "program": "dft", "energy_above_hull_meV_per_atom": 146, "magnetic_order": "none"}, "notes_on_the_results": {"notes": ["Every transition is moved up by 0.44 eV, which makes the least direct gap 3.46 eV, as in HSE06. The band gap in HSE06 is 3.34 eV, and without phonons nothing is absorbed between the two.", "The transition across r²SCAN+rVV10's least direct gap, at Γ, is allowed: its Kane energy 2|p|²/m is 2.46 eV, as a mean over polarisations (0.00 across c and 7.4 along c).", "Some polarisation reaches 1 per μm at 3.47 eV, and at 4.07 eV all of them do, a spread of 0.60 eV. By axis, it is first reached at 4.07 eV across c and 3.47 eV along c.", "Up to 10 eV, the mean ε₂, smoothed by 0.1 eV, has peaks of 9.0 at 6.4 eV and 8.3 at 8.1 eV.", "The remaining notes are on the crystal's structure and ground state.", "The crystal lies 146 meV per atom above another structure of this formula, a measured one (COD 9008673) in space group Fm-3m."]}, "run_times": {"this_property": ["HSE06 single point with band energies (4 atoms, 108 k-points, bands at 2 k-points): 13 s on 16 vCPUs (AMD EPYC).", "r²SCAN+rVV10 single point with independent-particle optics (4 atoms, 196 k-points, 48 bands, k·p interpolation between the k-points): 26 s on 4 vCPUs (AMD EPYC).", "r²SCAN+rVV10 single point with independent-particle optics (4 atoms, 196 k-points, 1 k-point for the optics, 10 empty bands): 9 s on 4 vCPUs (AMD EPYC).", "Together these used 5.8 vCPU-minutes."]}}